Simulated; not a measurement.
{"formula": "C11H16Cl2N2OPdS", "space_group": "P-1", "property": "spin–orbit splittings at the band edges", "method": {"name": "r²SCAN with spin–orbit coupling", "program": "dft", "known_error": "In our tests on 11 semiconductors with no atom heavier than tellurium, r²SCAN's split-off energies were typically 5% under the measured ones (in Carrier and Wei, arXiv:cond-mat/0403409), while its gaps are usually too narrow, and its spin splittings have had only one test against measurement (Sakano et al., arXiv:1205.3005)."}, "notes": ["The bands, and so the gap, were made self-consistent with spin–orbit coupling, with no atom moved.", "The crystal has an inversion, which with time reversal keeps every level twofold, so no band's spins are split.", "Coordinates of k are in the reciprocal axes of the conventional cell.", "The remaining notes are on the crystal's structure and ground state.", "In a crystal of molecules, the gap in r²SCAN+rVV10 was typically 35 to 45% narrower than by G₀W₀ in our tests."], "structure": {"cell": {"a": 8.222, "b": 9.41, "c": 10.387, "alpha": 110.44, "beta": 111.89, "gamma": 97.25}, "sites": [["N", "2i", 0.0754, 0.1857, 0.1363], ["N", "2i", 0.2617, 0.3743, 0.617], ["H", "2i", 0.1238, 0.2681, -0.0094], ["H", "2i", 0.2037, 0.7725, 0.1718], ["H", "2i", 0.2142, 0.5776, 0.7447], ["H", "2i", 0.2297, 0.5767, 0.5785], ["H", "2i", 0.2843, 0.3572, 0.8177], ["H", "2i", 0.273, 0.3809, 0.4218], ["H", "2i", 0.3066, 0.1179, 0.3108], ["H", "2i", 0.3273, 0.0841, 0.4733], ["H", "2i", 0.3322, 0.9449, 0.8757], ["H", "2i", 0.3541, 0.2126, 0.7057], ["H", "2i", 0.3577, 0.5781, 0.2117], ["H", "2i", 0.4401, 0.8805, 0.1038], ["H", "2i", 0.3837, 0.5806, 0.0503], ["H", "2i", 0.4799, 0.3696, 0.5517], ["H", "2i", 0.4275, 0.3754, 0.2858], ["H", "2i", 0.5012, 0.7701, 0.8224], ["Pd", "2i", 0.0177, 0.7538, 0.4835], ["C", "2i", 0.0175, 0.2201, 0.0151], ["C", "2i", 0.0503, 0.8716, 0.83], ["C", "2i", 0.166, 0.8026, 0.075], ["C", "2i", 0.2379, 0.899, 0.9117], ["C", "2i", 0.2711, 0.1482, 0.4061], ["C", "2i", 0.2891, 0.5492, 0.6767], ["C", "2i", 0.2956, 0.8622, 0.0365], ["C", "2i", 0.3299, 0.3252, 0.4978], ["C", "2i", 0.36, 0.3378, 0.7496], ["C", "2i", 0.4426, 0.5565, 0.1507], ["C", "2i", 0.4898, 0.644, 0.777], ["O", "2i", 0.4354, 0.3933, 0.0957], ["S", "2i", 0.0248, 0.0706, 0.3263], ["Cl", "2i", 0.0638, 0.5841, 0.2827], ["Cl", "2i", 0.3238, 0.8995, 0.6011]], "relaxed_in": "r²SCAN+rVV10", "starting_structure": "a measured one from the Crystallography Open Database"}, "values": {"r²SCAN_gap_without_the_coupling_eV": 2.35, "r²SCAN_gap_with_the_coupling_eV": 2.33, "valence_top_at": "zone-boundary point k = (0.5, 0, −0.5)", "conduction_bottom_at": "Γ", "valence_spin_splitting_meV": 0, "valence_spin_splitting_coefficient_α_eV_Å": 0, "conduction_spin_splitting_meV": 0, "conduction_spin_splitting_coefficient_α_eV_Å": 0}, "ground_state": {"method": "r²SCAN+rVV10", "program": "dft", "energy_above_hull_meV_per_atom": 242, "magnetic_order": "none"}, "notes_on_the_results": {"notes": ["Without the coupling, neither edge is a threefold level that lies clear of the other bands, so no split-off energy is given.", "The remaining notes are on the crystal's structure and ground state.", "Its volume ends 6% smaller than in the measured structure from which it began. The calculation leaves out thermal and zero-point expansion."]}, "run_times": {"this_property": ["r²SCAN single point, 2 runs (68 atoms): 15 s (18 k-points) and 35 s (80 k-points) on 16 vCPUs (Intel Xeon).", "r²SCAN single point with band energies, 2 runs (68 atoms, 18 k-points): 36 s (bands at 52 k-points) and 51 s (bands at 77 k-points) on 16 vCPUs (Intel Xeon).", "r²SCAN+SOC single point with band energies (68 atoms, 18 k-points, with a search for the band edges over many further k-points): 65 s on 16 vCPUs (Intel Xeon).", "Together these used 54 vCPU-minutes."]}}